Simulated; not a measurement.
{"formula": "Co2Al5", "space_group": "P6_3/mmc", "property": "sound speeds, the Debye temperature, and rough estimates of the thermal conductivity", "method": {"name": "Christoffel's equation for sound, starting from the crystal as relaxed in r²SCAN", "program": "dft", "run_in": "r²SCAN", "by_quantity": ["Debye temperature, longitudinal speed of sound, transverse speed of sound: r²SCAN, from the elastic constants"], "in_general": "The elastic constants, from strained cells in the ground state's own method, give the speeds and the Debye temperature. Cahill's model gives the conductivity of a glass, and Slack's formula a rough one for the crystal, with no scattering calculated and the anharmonicity guessed from Poisson's ratio. In our test on 51 measured crystals, with r²SCAN's elastic constants, Slack's was typically off by a factor of 2.6, either way. The ground state's own program gives the stresses. Our own scripts fit the elastic constants to them, and apply the published formulas."}, "structure": {"cell": {"a": 7.613, "c": 7.52}, "sites": [["Co", "2c", "1/3", "2/3", 0.25], ["Co", "6h", 0.8731, 0.7462, 0.25], ["Al", "2a", 0, 0, 0], ["Al", "6h", 0.5318, 0.0636, 0.25], ["Al", "12k", 0.1938, 0.3876, 0.061]], "relaxed_in": "r²SCAN", "starting_structure": "a measured one from the Crystallography Open Database"}, "values": {"longitudinal_sound_speed_of_a_polycrystal_in_km/s": 7.72, "shear_sound_speed_of_a_polycrystal_in_km/s": 4.62, "Debye_mean_of_the_sound_speeds_in_km/s": 5.1, "highest_sound_speed_in_any_direction_in_km/s": 8.02, "lowest_sound_speed_in_any_direction_in_km/s": 4.26, "acoustic_impedance_of_a_polycrystal_in_MRayl": 34.3, "Debye_temperature_from_the_elastic_constants_in_K": 638, "least_lattice_thermal_conductivity_at_300_K_by_Cahill's_model_in_W/(m_K)": 1.3, "lattice_thermal_conductivity_at_300_K_by_Slack's_formula_in_W/(m_K)": null}, "notes_on_the_results": {"notes": ["Sound, from the elastic constants by the DFT code's r²SCAN: in a polycrystal 7.72 km/s lengthwise and 4.62 in shear, from a bulk modulus of 139 GPa, a shear modulus of 94.8 GPa and a density of 4.45 g/cm³. Its acoustic impedance is 34.3 MRayl.", "The three waves' speeds in km/s are 7.51, 4.88 and 4.26 along a; 8.02, 4.88 and 4.88 along c. Over all directions they range from 4.26 to 8.02.", "Debye temperature: 638 K, from a mean speed of 5.10 km/s, which is over the single crystal's directions and weights the slowest waves most.", "Cahill's model gives 1.30 W/(m K) at 300 K for the conductivity that its lattice would have as a glass, which is roughly the least that it could have.", "In r²SCAN it is a metal, whose electrons carry and scatter heat, so Slack's estimate is left out."]}, "run_times": {"this_calculation": ["r²SCAN relaxation in a fixed cell for the elastic constants, 4 runs (28 atoms, 9×9×9 k-mesh): from 48 s (4 steps) to 3.4 min (5 steps) on 16 vCPUs (AMD EPYC), summing to 8.4 min."]}}